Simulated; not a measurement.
{"property": "adsorption energy", "adsorbate": "C2H4", "adsorbate_name": "ethylene", "adsorbate_formula": "C2H4", "surface": "bare Rh(111)", "series": ["Adsorption of the C2 hydrocarbons on bare Rh(111), changing the order of the C–C bond", "Adsorption of C2H4 on the close-packed faces of bare metals, changing the metal"], "definition": "The energy of the slab with one adsorbate, less those of the relaxed clean slab and the free adsorbate, so that a negative one means binding. It has no zero-point, thermal or spin–orbit term.", "method": "Plane-wave PAW DFT, with a dipole correction and Gaussian smearing of 0.2 eV, extrapolated to none. r²SCAN+rVV10 relaxed the slabs at a cutoff of 570 eV with a shifted 2×2 mesh, and their energies are single points with a Γ-centred 3×3 mesh. rev-vdW-DF2, vdW-DF2 and RPBE each relaxed the lowest structure and its references again, with no search of its own (so a looser form may be lower in it) and with the slab scaled to its own lattice, at 510 eV (570 for vdW-DF2). The free adsorbate is in a box, at Γ with 0.01 eV of smearing. The DFT code's cutoffs are the middle of a smooth edge, and its single points have its search for lower electronic states. The slab's runs have no spin, though r²SCAN+rVV10 would lower the clean one's free energy at this smearing by 0.10 eV by making it magnetic, which is probably an artefact.", "slab": "The slab was cut from the bulk crystal, with 4 atomic layers. The lowest 2 are held at the bulk's places. Its cell has 64 Rh, and one adsorbate on one side, which is 1.01 per nm².", "search": "The learned potential PET-MAD with D3 and another learned potential proposed poses from 208 starts and 48 further moves. DFT took a few steps in 9 trials, and went on to relax 4. The search was for the whole molecule, and didn't look for its reactions, whose products may lie much lower. Starts were put in contact, so a barrier may lie between the gas and a structure here.", "known_errors": "Against 16 measured energies of NH₃ and small organic molecules on Cu, Ag, Au and Pt, r²SCAN+rVV10 failed our check. It missed them by 0.22 eV on average (31% of their mean), always binding too strongly, and changes between like cases by 0.22 eV (42%). The other methods' errors in the energies were 11% in rev-vdW-DF2, 34% in vdW-DF2 and 55% in RPBE (4 cases). Against the RPA on its own structures, on Cu, Ru, Mo and TiN, r²SCAN+rVV10 bound molecules more strongly by 0.42 eV on average (44%, in 38 cases), and atoms and radicals by 0.45 eV (12%, in 17). rev-vdW-DF2 did so by 21% and 13%. In 70 random cases, two searches that were at least as thorough as this one differed by over 0.05 eV in five (by up to 1.2 eV, or about 50%), and in a sixth only one of them found a minimum with the molecule whole. So a lower structure is missed in a few per cent or more. In 25 cases, 1.3 to 2 times the area moved the energy by 0.02 eV on average (1%), and 0.19 at most. On ten metallic faces two more held layers moved CO's and O's energies by 0.06 eV on average (2%), and by 0.13 at most.", "adsorption_energy_eV": {"r²SCAN+rVV10": -1.49, "rev-vdW-DF2": -1.27, "vdW-DF2": -0.69, "RPBE": -0.57}, "agreement": "The 4 functionals agree on the sign. They span 0.92 eV, or 62% of r²SCAN+rVV10's value.", "log10_of_the_desorption_rate_per_s": {"about": "Only an estimate, which takes the binding energy for the barrier. Its prefactor of 1e15 per second is assumed, and could be off by two or three powers of ten. Each 0.1 eV of error in the energy is about another, and r²SCAN+rVV10 mostly binds too strongly, so the true rate is probably higher, and may lie outside the range. A reaction may come first.", "150 °C": {"r²SCAN+rVV10": -3, "range_over_the_functionals": [-3, 8]}, "300 °C": {"r²SCAN+rVV10": 2, "range_over_the_functionals": [2, 10]}}, "in_r²SCAN+rVV10": {"geometry": {"about": "A bond here is a distance within 0.4 Å of the sum of two covalent radii, or 0.3 Å with H.", "binding": "2 of its C are each bonded to 1 Rh of the surface.", "bonds_to_the_surface": {"adsorbate C (which had bonds to 1 C and 2 H) to surface Rh": {"ang": [2.14, 2.15], "bond_index_ICOBI": [0.47, 0.46]}}, "height_of_its_lowest_C_over_the_outermost_Rh_ang": 2.24, "its_most_changed_bonds_free_and_adsorbed_ang": {"C–C": [[1.325, 1.412]], "C–H": [[1.083, 1.087], [1.083, 1.087], [1.084, 1.087], [1.084, 1.087]]}, "largest_move_in_the_slab_but_for_H_ang": {"Rh": 0.23}, "shortest_distance_to_its_periodic_images_ang": 7.65}, "parts_of_the_energy_eV": {"straining_the_slab": 0.2, "straining_the_adsorbate": 0.52, "joining_the_two_in_those_shapes": -2.21}, "rVV10's_term_within_the_whole_eV": -0.29, "bader_charges_e": {"net_on_the_adsorbate's_atoms": -0.06, "at_its_closest_bonds_before_and_after": {"adsorbate C (which had bonds to 1 C and 2 H)": [-0.03, -0.1], "surface Rh": [-0.06, 0.08]}}, "dipole_of_the_free_adsorbate_debye": 0.0, "work_function_clean_and_covered_eV": [5.23, 4.74], "d_band_centre_of_the_clean_site_from_the_fermi_level_eV": {"Rh": -1.91}, "vibrations": {"about": "Harmonic and unscaled. The slab is fixed. Modes against the surface are rough, and those under 100 cm⁻¹ aren't listed.", "free_per_cm": [3224, 3194, 3133, 3119, 1683, 1470, 1380, 1245, 1078, 973, 967, 831], "adsorbed_per_cm": [3160, 3136, 3069, 3063, 1490, 1431, 1215, 1195, 966, 937, 871, 825, 670, 439, 340], "change_of_zero_point_energy_on_adsorption_eV": 0.05}, "other_relaxed_structures": [{"binding": "1 of its C is bonded to 1 Rh of the surface; 1 of its C is bonded to 3 Rh of the surface.", "closest_bonds": ["adsorbate C (which had bonds to 1 C and 2 H) to surface Rh, 2.09 Å", "adsorbate C (which had bonds to 1 C and 2 H) to surface Rh, 2.23 Å"], "energy_from_the_same_zero_eV": -1.45}, {"binding": "1 of its C is bonded to 1 Rh of the surface; 1 of its C is bonded to 2 Rh of the surface.", "closest_bonds": ["adsorbate C (which had bonds to 1 C and 2 H) to surface Rh, 2.09 Å", "adsorbate C (which had bonds to 1 C and 2 H) to surface Rh, 2.26 Å"], "energy_from_the_same_zero_eV": -1.37}], "structure": {"about": "In Å, from the slab's nearest atom, with z along the outward normal.", "cell_ang": [[10.714, 0.0, 0.0], [-5.357, 9.279, 0.0], [0.0, 0.0, 27.0]], "adsorbate": ["C -0.59 0.34 2.03", "C 0.63 -0.37 2.02", "H -0.60 1.40 2.27", "H -1.51 -0.19 2.27", "H 0.64 -1.43 2.25", "H 1.56 0.16 2.25"], "nearest_atoms_of_the_slab": ["Rh 0.00 0.00 0.00", "Rh 1.34 -2.34 -0.23", "Rh 2.70 0.01 -0.23", "Rh -2.70 0.00 -0.23", "Rh -1.35 2.34 -0.23", "Rh -1.36 -2.33 -0.24", "Rh 1.34 2.34 -0.24", "Rh -0.01 -4.64 -0.23", "Rh 4.02 2.33 -0.23", "Rh -4.03 -2.32 -0.23"]}}, "as_the_other_functionals_relaxed_it": {"rev-vdW-DF2": {"lattice_longer_by_percent": 0.6, "bond_from_its_C_to_Rh_ang": 2.16}, "vdW-DF2": {"lattice_longer_by_percent": 4.3, "bond_from_its_C_to_Rh_ang": 2.26}, "RPBE": {"lattice_longer_by_percent": 1.7, "bond_from_its_C_to_Rh_ang": 2.18}}, "orbital_levels_from_the_vacuum_eV": {"about": "An empty level within 1.2 eV of the vacuum is left out.", "r²SCAN+rVV10": {"free_adsorbate": {"highest_filled": -6.95}}}, "runs_below": "They are those on the slab with its adsorbate, and any that ran out of memory. The references' had like inputs, and are left out with their warnings. The first steps were stopped after six on purpose, which the DFT code can call a failure.", "run_times": ["relaxations with a learned potential, and not DFT (70 atoms): 17 s on one shared H100.", "search for poses with the learned potential PET-MAD-S 1.6.0 and D3 (70 atoms): 659 s on 16 vCPUs (Intel Xeon).", "r²SCAN+rVV10 first steps from several poses in the DFT code, 3 runs (70 atoms): 220 to 1,556 s each on 8 vCPUs (AMD EPYC, Intel Xeon).", "r²SCAN+rVV10 relaxation, 2 runs (70 atoms): 111 to 925 s each on 8 vCPUs (AMD EPYC, Intel Xeon).", "r²SCAN+rVV10 forces at displaced structures, for vibrations, in the DFT code (70 atoms): 7,199 s on 8 vCPUs (Intel Xeon).", "r²SCAN+rVV10 single point, 3 runs (70 atoms): 386 to 922 s each on 8 vCPUs (AMD EPYC, Intel Xeon).", "rev-vdW-DF2 relaxation (70 atoms): 149 s on 8 vCPUs (Intel Xeon).", "rev-vdW-DF2 single point (70 atoms): 96 s on 8 vCPUs (AMD EPYC).", "vdW-DF2 relaxation (70 atoms): 834 s on 8 vCPUs (Intel Xeon).", "vdW-DF2 single point (70 atoms): 254 s on 8 vCPUs (Intel Xeon).", "RPBE relaxation (70 atoms): 168 s on 8 vCPUs (AMD EPYC).", "RPBE single point (70 atoms): 82 s on 8 vCPUs (AMD EPYC)."]}